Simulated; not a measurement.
{"formula": "CrNiP", "space_group": "Pnma", "property": "dilute substitutional solute", "of": {"solute": "Rh"}, "method": {"name": "r²SCAN supercell, relaxed in a fixed cell and corrected for its strain", "program": "dft", "known_error": "In pure non-magnetic metals, plain r²SCAN missed 22 measured heats of solution by 0.13 eV on average and up to 0.5, 32 changes of volume by 0.6 Å³ and up to 3.8, with transition metals' the worst, and 18 bindings with a vacancy by 0.07 eV and up to 0.2, and all three heats at saturation were 0.3 to 0.7 eV too high; no compound was checked; no magnet was checked in this functional."}, "notes": ["One atom of Rh took the place of one of Cr or Ni or P in a ferromagnetic supercell of 72 atoms that repeats every 9.7 Å, and the atoms were relaxed in the fixed cell. Each of three unlike sites was calculated.", "The remaining notes are on the crystal's structure and ground state.", "r²SCAN can give a metal moments that are too large, or that the real one lacks, and can choose the wrong order.", "r²SCAN's large moments on Cr made several metals' volumes over 5% too large in our tests."], "structure": {"cell": {"a": 5.942, "b": 3.519, "c": 6.795}, "sites": [["Cr", "4c", 0.0319, 0.25, 0.1711], ["Ni", "4c", 0.138, 0.25, 0.5629], ["P", "4c", 0.2581, 0.25, 0.8729]], "relaxed_in": "r²SCAN", "starting_structure": "a calculated one from the Materials Project"}, "values": {"replaces": "Cr", "heat_of_solution_from_its_element_eV": -0.72, "chemical_potential_of_the_replaced_atom_for_that_heat_from_its_element_eV": -0.87, "replaces_at_saturation": "Ni", "heat_of_solution_at_saturation_eV": 0.24, "change_of_volume_Å3_per_solute_atom": -0.5}, "ground_state": {"method": "r²SCAN", "program": "dft", "energy_above_hull_meV_per_atom": 0, "magnetic_order": "ferromagnetic"}, "notes_on_the_results": {"notes": ["Its heat of solution on Cr is −0.72 eV, counted from fcc Rh (space group Fm-3m), so dissolving it gives off heat. That is for the growth of the host that favours the solute most, with a chemical potential, counted from the element at 0 K, of −0.87 eV for Cr, in equilibrium with solid Ni₅P₄ from the Materials Project and solid NiP₂ from the Materials Project. The heat would be −0.68 eV on Ni and 2.03 eV on P, in the growth that favours each. So those differences needn't be site preferences. The Rh prefers the site of Cr to that of Ni by 0.07 eV where the host is grown poorest in Cr, the site of Cr to that of Ni by 0.02 eV where it is poorest in Ni, and the site of Ni to that of Cr by 0.13 eV where it is poorest in P. At saturation the heat on Ni is 0.24 eV, with chemical potentials, counted from the elements at 0 K, of −0.47 eV for Rh and −0.24 eV for Ni, in equilibrium with solid CrRhP (structure by analogy). That heat depends on how stable solid CrRhP really is, for which only a predicted structure was used. The higher the heat at saturation, the less dissolves.", "With the Rh on Cr, relaxing moves the nearest atoms: 5 P by 0.01 Å outwards on average; 6 Ni by 0.01 Å outwards. The Rh ends 0.13 Å off the site, and as nearest neighbours has 5 P at 2.35 to 2.63 Å, 6 Ni at 2.73 to 2.87 Å and 2 Cr at 2.84 Å. By the cell's stress and the host's bulk modulus, each atom of Rh would shrink the crystal by 0.5 Å³, or 4% of a mean atom's volume. The Rh has next to no moment. It changes the crystal's net moment by −3.50 μB.", "On Ni the Rh would change the volume by +4.4 Å³, and has 4 P at 2.28 to 2.36 Å and 2 Ni at 2.63 Å. On P it would change the volume by +6.7 Å³, and has 4 Ni at 2.41 to 2.48 Å and 5 Cr at 2.45 to 2.60 Å.", "No site between the atoms was calculated. Each cell was relaxed again after the Rh had been pushed 0.3 Å off its place, so that no symmetry could hold it. That gained no more than 0.02 eV. A lower form may still have been missed. Zero-point motion and the entropy of vibrations are left out."]}, "run_times": {"this_property": ["Choice of a supercell: 2 s on 16 vCPUs (AMD EPYC).", "r²SCAN single point, 12 runs (spin-polarised): from 85 s (12 atoms, 1,080 k-points) to 13 min (72 atoms, 180 k-points) on 16 vCPUs (AMD EPYC), summing to 52 min.", "r²SCAN relaxation in a fixed cell, 9 runs (72 atoms, 24 k-points, spin-polarised): from 2.1 min (4 steps) to 3.5 min (6 steps) on 16 vCPUs (AMD EPYC), summing to 26 min.", "Together these used 21 vCPU-hours.", "Its runs, timed or not, include those on the perfect crystal, but not any shared ones behind its elements' energies and its competing phases."]}}